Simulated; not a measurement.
{"formula": "ZnNiCoF6", "space_group": "P-31c", "property": "band gap", "method": {"name": "HSE06, without phonons or spin–orbit coupling", "program": "dft", "known_error": "In our tests on 44 magnetic insulators of 3d metals, HSE06 missed the measured gap, mostly an edge of absorption, by 0.7 eV on average, and was usually too wide."}, "notes": ["The least direct gap is taken within one spin.", "Excitations within a partly filled d shell can absorb light far below this gap.", "The remaining notes are on the crystal's structure and ground state.", "r²SCAN+U can choose the wrong magnetic order, or give one to a crystal that really has none."], "values": {"band_gap_eV": 4.93, "gap_type": "between opposite spins", "valence_top_at": "Γ", "conduction_bottom_at": "Γ", "least_direct_gap_eV": 4.96, "least_direct_gap_at": "Γ", "sizes_of_the_largest_moments_within_atomic_spheres_μB": {"Co": 2.65, "Ni": 1.77}}, "structure": {"cell": {"a": 5.154, "c": 8.751}, "sites": [["Zn", "2c", "1/3", "2/3", 0.25], ["Ni", "2b", 0, 0, 0], ["Co", "2d", "2/3", "1/3", 0.25], ["F", "12i", -0.0026, 0.3284, 0.6273]], "relaxed_in": "r²SCAN+U (U = 2.4 eV on Ni and 2.3 eV on Co)", "starting_structure": "a calculated one from the Alexandria database"}, "ground_state": {"method": "r²SCAN+U", "program": "dft", "energy_above_hull_meV_per_atom": 36, "band_gap_eV": 3.94, "magnetic_order": "ferrimagnetic"}, "notes_on_the_results": {"notes": ["The valence top is in the minority spin, and the conduction bottom in the other."]}, "run_times": {"this_property": ["HSE06 single point with band energies (18 atoms, 48 k-points, bands at 2 k-points, spin-polarised): 55 s on 16 vCPUs (AMD EPYC)."]}}